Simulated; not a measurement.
{"formula": "CaMgIr", "space_group": "P-62m", "property": "electric field gradients and quadrupole couplings", "method": {"name": "r²SCAN", "program": "dft", "known_error": "These runs use's own PAW data, which differ from the ground state's."}, "notes": ["The gradients are for atoms at rest. Vzz is the tensor's principal value of largest size. A coupling is the size of eQVzz/h, for the isotope's tabulated quadrupole moment Q (Stone, IAEA, INDC(NDS)-0833, 2021). A site's number counts its element's sites in the structure's order.", "Spin–orbit coupling is left out, which can move the gradients at and beside Ir. In our tests it moved some heavy elements' by next to nothing, and Bi's in Bi₂Se₃ by over half."], "caution": "Some of these results are doubtful; see the notes after them.", "values": {"sites": {"Ca": {"Vzz_1e21_V_per_m2": 0.89, "asymmetry": 0.5, "isotope": "43Ca", "quadrupole_coupling_size_MHz": 0.873, "highest_NQR_line_MHz": 0.182}, "Mg": {"Vzz_1e21_V_per_m2": -0.85, "asymmetry": 0.31, "isotope": "25Mg", "quadrupole_coupling_size_MHz": 4.11, "highest_NQR_line_MHz": 1.21}, "Ir1": {"Vzz_1e21_V_per_m2": -7.44, "asymmetry": 0.0, "Vzz_axis": "along c", "isotope": "191Ir", "quadrupole_coupling_size_MHz": 147, "highest_NQR_line_MHz": 73.4}, "Ir2": {"Vzz_1e21_V_per_m2": 5.91, "asymmetry": 0.0, "Vzz_axis": "along c", "isotope": "191Ir", "quadrupole_coupling_size_MHz": 117, "highest_NQR_line_MHz": 58.3}}}, "structure": {"cell": {"a": 7.087, "c": 4.26}, "sites": [["Ca", "3f", 0.4188, 0, 0], ["Mg", "3g", 0.7557, 0, 0.5], ["Ir", "1a", 0, 0, 0], ["Ir", "2d", "1/3", "2/3", 0.5]], "relaxed_in": "r²SCAN", "starting_structure": "a calculated one from the Alexandria database"}, "ground_state": {"method": "r²SCAN", "program": "dft", "energy_above_hull_meV_per_atom": 70, "magnetic_order": "none"}, "notes_on_the_results": {"notes": ["At Ir1, a coarser mesh of k-points changes the gradient by 5%.", "By Löwdin's projections in the DFT code, Ir1's d orbitals hold 8.74 electrons, and dxy + dx²−y² − (dxz + dyz)/2 − dz² is 0.00, with z along the axis of Vzz; Ir2's d orbitals hold 8.61 electrons, and dxy + dx²−y² − (dxz + dyz)/2 − dz² is −0.02, with z along the axis of Vzz. These counts move charge from anions to cations, so they compare only between sites with like neighbours, and to about 0.03 electron. A positive imbalance makes Vzz more positive, but uneven p orbitals, which aren't counted, often outweigh it.", "The gradient at Ir1 and Ir2 is less sure than the known error says.", "At Ca and Mg, a coarser mesh of k-points may change the gradient by up to a quarter, or by 0.04 × 10²¹ V/m² where it is small."]}, "run_times": {"this_property": ["r²SCAN single point with electric field gradients (9 atoms, 2,736 k-points): 2.2 min on 4 vCPUs (Intel Xeon).", "r²SCAN single point with electric field gradients on a coarser k-mesh as a check (9 atoms, 1,215 k-points): 39 s on 4 vCPUs (Intel Xeon).", "r²SCAN single point (9 atoms, 588 k-points): 40 s on 4 vCPUs (Intel Xeon).", "Together these used 14 vCPU-minutes."]}}